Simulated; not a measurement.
{"formula": "C14H12ClIN2O3", "space_group": "P-1", "property": "spin–orbit splittings at the band edges", "method": {"name": "r²SCAN with spin–orbit coupling", "program": "dft", "known_error": "In our tests on 11 semiconductors with no atom heavier than tellurium, r²SCAN's split-off energies were typically 5% under the measured ones (in Carrier and Wei, arXiv:cond-mat/0403409), while its gaps are usually too narrow, and its spin splittings have had only one test against measurement (Sakano et al., arXiv:1205.3005)."}, "notes": ["The bands, and so the gap, were made self-consistent with spin–orbit coupling, with no atom moved.", "The crystal has an inversion, which with time reversal keeps every level twofold, so no band's spins are split.", "Coordinates of k are in the reciprocal axes of the conventional cell.", "The remaining notes are on the crystal's structure and ground state.", "In a crystal of molecules, the gap in r²SCAN+rVV10 was typically 35 to 45% narrower than by G₀W₀ in our tests."], "values": {"r²SCAN_gap_without_the_coupling_eV": 3.24, "r²SCAN_gap_with_the_coupling_eV": 3.23, "valence_top_at": "zone-boundary point k = (0.5, 0.5, 0)", "conduction_bottom_at": "zone-boundary point k = (0, 0.5, 0)", "valence_spin_splitting_meV": 0, "valence_spin_splitting_coefficient_α_eV_Å": 0, "conduction_spin_splitting_meV": 0, "conduction_spin_splitting_coefficient_α_eV_Å": 0}, "structure": {"cell": {"a": 4.385, "b": 11.393, "c": 14.548, "alpha": 79.05, "beta": 91.75, "gamma": 88.45}, "sites": [["C", "2i", 0.0197, 0.3218, 0.4688], ["C", "2i", 0.0174, 0.1228, 0.5651], ["C", "2i", 0.0268, 0.5115, 0.1584], ["C", "2i", 0.099, 0.7256, 0.8219], ["C", "2i", 0.1137, 0.2019, 0.4875], ["C", "2i", 0.1057, 0.3231, 0.1113], ["C", "2i", 0.1643, 0.839, 0.0952], ["C", "2i", 0.1718, 0.4428, 0.1014], ["C", "2i", 0.1829, 0.8355, 0.3756], ["C", "2i", 0.1764, 0.6375, 0.4704], ["C", "2i", 0.2261, 0.6533, 0.7659], ["C", "2i", 0.2358, 0.7092, 0.0955], ["C", "2i", 0.2796, 0.7155, 0.3925], ["C", "2i", 0.4886, 0.6714, 0.3275], ["H", "2i", 0.0051, 0.128, 0.9613], ["H", "2i", 0.1018, 0.3286, 0.8098], ["H", "2i", 0.1002, 0.3818, 0.4081], ["H", "2i", 0.0704, 0.8526, 0.161], ["H", "2i", 0.0969, 0.0302, 0.5784], ["H", "2i", 0.216, 0.2704, 0.0664], ["H", "2i", 0.2646, 0.8962, 0.3154], ["H", "2i", 0.2531, 0.5447, 0.4843], ["H", "2i", 0.3289, 0.4831, 0.0501], ["H", "2i", 0.37, 0.8898, 0.0813], ["H", "2i", 0.384, 0.687, 0.7119], ["H", "2i", 0.3381, 0.4733, 0.7056], ["O", "2i", 0.389, 0.2622, 0.7364], ["O", "2i", 0.4325, 0.6753, 0.0478], ["O", "2i", 0.473, 0.4461, 0.6557], ["N", "2i", 0.0537, 0.6332, 0.1526], ["N", "2i", 0.163, 0.5379, 0.7756], ["I", "2i", 0.2286, 0.9034, 0.8067], ["Cl", "2i", 0.3517, 0.1494, 0.41]], "relaxed_in": "r²SCAN+rVV10", "starting_structure": "a measured one from the Crystallography Open Database"}, "ground_state": {"method": "r²SCAN+rVV10", "program": "dft", "energy_above_hull_meV_per_atom": 250, "magnetic_order": "none"}, "notes_on_the_results": {"notes": ["Without the coupling, neither edge is a threefold level that lies clear of the other bands, so no split-off energy is given.", "The remaining notes are on the crystal's structure and ground state.", "Its volume ends 6% smaller than in the measured structure from which it began. The calculation leaves out thermal and zero-point expansion."]}, "run_times": {"this_property": ["r²SCAN single point, 2 runs (66 atoms): 18 s (16 k-points) and 94 s (72 k-points) on 16 vCPUs (Intel Xeon).", "r²SCAN single point with band energies, 2 runs (66 atoms, 16 k-points): 23 s (bands at 45 k-points) and 68 s (bands at 74 k-points) on 16 vCPUs (Intel Xeon).", "r²SCAN+SOC single point with band energies (66 atoms, 16 k-points, with a search for the band edges over many further k-points): 34 s on 16 vCPUs (Intel Xeon).", "Together these used 63 vCPU-minutes."]}}